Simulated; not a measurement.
{"series": "The residual resistivity of Ta (bcc) with Ni on sites of Ta", "what_changes": "their number", "about": "These values are gathered from the members' own records, and the series may have further members that aren't given here. A pair of members is compared in the methods that have both. The methods disagree on it if two put it in opposite orders, each by more than any stated margin, and it's otherwise too close to tell if one is within that margin. Signs are counted likewise. A percentage is null where the mean size is within the margin. Agreement between methods doesn't show that they're right.", "quantities": [{"quantity": "the residual resistivity, in µΩ·cm", "methods_and_checks": ["The Kubo–Greenwood formula on plane-wave DFT in VASP, with our own extrapolation from an added scattering rate η to none, in three random supercells of about 200 sites, with their atoms at rest after relaxations by a learned potential and then PBEsol. The cells' scatter leaves a value unsure by several per cent or more, in all the methods alike, so close members' order is unsure. We didn't calculate whether a crystal would hold so much disorder. We compared about 680 of our results with about 3 defects for each 100 sites, in PBEsol, with the dilute limit by another method and program, which they needn't match exactly. In hosts with ample carriers, about 530 defects with no spin gave a median of 0.99 times that limit, with four fifths between 0.78 and 1.22 times, and all between 0.3 and 2.5. Another 70 weak scatterers, whose limit is under 5 µΩ·cm, gave 0.8 to 2.3 times, and 34 that were run with spin 0.2 to 1.9. In semimetals and other hosts with few carriers, 46 gave 0.1 to 3.3 times. That leaves out the cases that we call unresolved and ten whose guests lay in another place, and no larger amount was compared. The functionals share these errors, so their spread is no bound on them. This method narrowly passed its lab check on crystals. r²SCAN (or PBEsol, for three with moments) was off by a factor of 1.32 on average, where our limit for passing is 1.35, against the measured residual resistivities of 21 crystals with 2 to 26% of vacancies or solutes. It gave 0.6 to 1.3 times the measured value, but 3.5 times for one nitride whose perfect crystal is unstable. It put in the right order all ten pairs that differ only in amount, and whose measured values differ by over 20%. None had interstitials or exchanged atoms, and none was of NiAl, TiN, Ru, Mo, Rh or Ir."], "members": [{"member": "3.0 for each 100 of all its sites", "r²SCAN": 11.1, "PBEsol": 11.3, "LDA": 11.5}, {"member": "12.0 for each 100 of all its sites", "r²SCAN": 52.5, "PBEsol": 49.6, "LDA": 47.9}], "agreement": {"margin": 2.0, "all methods": {"on_each_member's_sign": {"agree": 2, "disagree": 0}, "on_each_pair's_order": {"agree": 1, "disagree": 0}}, "PBEsol against r²SCAN": {"on_each_member's_sign": {"agree": 2, "disagree": 0}, "on_each_pair's_order": {"agree": 1, "disagree": 0}, "mean_difference": -1.35, "mean_absolute_difference_as_percent_of_the_mean_size": 4.9, "mean_absolute_difference_in_changes_between_members_as_percent_of_their_mean_size": 7.5}, "LDA against r²SCAN": {"on_each_member's_sign": {"agree": 2, "disagree": 0}, "on_each_pair's_order": {"agree": 1, "disagree": 0}, "mean_difference": -2.1, "mean_absolute_difference_as_percent_of_the_mean_size": 7.9, "mean_absolute_difference_in_changes_between_members_as_percent_of_their_mean_size": 12.1}}}]}